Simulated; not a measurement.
{"formula": "P", "space_group": "Cmce", "property": "point defect", "of": {"defect": "interstitial P"}, "method": {"name": "HSE06 supercell at one k-point, with the atoms relaxed from where r²SCAN+rVV10 left them after a search in PBEsol, and corrected for its size, with r²SCAN+rVV10's changes of energy in a larger supercell of 96 atoms", "program": "VASP 6.6.1, with our DFT code for the band gap and the permittivities, our DFT code for the step to the valence-band top and the gap's change on relaxing, and pydefect 0.10.1 for the correction", "known_error": "This sort of defect wasn't checked systematically, but donors' levels deeper than 0.1 eV were 0.3 eV from measured ones on average, and anion vacancies' 0.5 eV; those tests had no larger supercell, no relaxation in the hybrid and no host whose gap r²SCAN closes. Any check of this hybrid's levels against measurement, here or in the notes, used r²SCAN's step from the supercell's highest filled level to the valence-band top. None was repeated with the hybrid's own step, which is used here. That step is calculated in our DFT code, and is taken to be the same in VASP."}, "notes": ["Charges from −1 to −3 were calculated, in a supercell of 48 atoms whose images lie 9.9 Å apart. There, at one mean-value k-point, away from Γ, VASP relaxed 13 defect structures with PBEsol, and then, with r²SCAN+rVV10, the best at each charge that the defect held. A relaxation stops, often at its first step in the second functional, once it is predicted to gain under 4 meV more in the first or 8 meV in the second, and that gain is counted. One that runs out of steps may have up to 50 meV left. The size correction (after Kumagai and Oba) uses a static permittivity of 7.0 to 13.4 by axis, from our DFT code's perturbation theory with r²SCAN. That functional gives this crystal next to no gap, so the permittivity is a rough one, from a coarse k-mesh that avoids the points of high symmetry, and with the response to a field in HSE06.", "A shallow level's depth isn't the hybrid's own, since the model takes its mass and permittivity from the study in r²SCAN."], "caution": "Some of these results are doubtful; see the notes after them.", "values": {"host_band_gap_eV": 0.53, "stable_charges": [0, -1], "further_charges_may_be_stable": true, "transition_levels": [{"charges": "0/-1", "above_valence_band_eV": 0.02, "below_conduction_band_eV": 0.51, "kind": "shallow acceptor"}]}, "structure": {"cell": {"a": 3.302, "b": 10.695, "c": 4.467}, "sites": [["P", "8f", 0, 0.0991, 0.0851]], "relaxed_in": "r²SCAN+rVV10", "starting_structure": "a measured one from the Crystallography Open Database"}, "ground_state": {"method": "r²SCAN+rVV10", "program": "our DFT code", "energy_above_hull_meV_per_atom": 0, "magnetic_order": "none"}, "notes_on_the_results": {"notes": ["VASP then relaxed the perfect cell and three of the defect's structures in HSE06, on the same lattice but without dispersion forces. The perfect cell's atoms moved by up to 0.01 Å, which gained 0.04 eV, and the defect's structures were given the same moves beforehand. The valence-band top is the perfect cell's highest level, moved by HSE06's own step from its k-point to the true top. The gap of 0.53 eV is HSE06's by our DFT code on r²SCAN's structure, plus the 0.13 eV by which relaxing widened it in the crystal's own cell. The step from the perfect cell's highest filled level to the valence-band top is 0.75 eV, by two HSE06 runs in our DFT code: the relaxed perfect supercell at its one k-point, and the crystal's own cell on a k-mesh, with its atoms given that part of the supercell's moves which keeps the crystal's symmetry. Having only one k-point shifts that level, usually downwards through the exact exchange, and counting the step from it cancels that error.", "With r²SCAN+rVV10, VASP also relaxed the states that are stable or nearly so in a larger supercell, of 96 atoms whose images lie 13.3 Å apart, and corrected them likewise. That changed their energies by −0.04 eV at −1. Left free in that cell, the defect and its images dragged whole layers along, by 0.5 Å at a charge of −1, as one defect in a large crystal couldn't. So that change is from a second relaxation, with the mean position of each layer's distant atoms held in its plane, which ended 0.13 eV higher. In a large crystal the layers' shear near the defect might regain part of that. HSE06 wasn't run in that cell, and its energies at those charges are given the same changes.", "As the Fermi level rises through the gap, the defect's charge goes from 0 to −1. (0/−1) is shallow: no supercell had that charge, and a hydrogen-like model with a calculated band mass of 0.17 free-electron masses binds it by roughly 0.023 eV. No positive state was found to be stable in the gap.", "At a charge of −1, it has 3 P at 2.09 to 2.20 Å, and one P atom has moved 1.0 Å away from it.", "The defect's own relaxation in HSE06 gained 0.02 eV at −1, 0.03 eV at −2 and 0.04 eV at −3.", "No run was made at a charge of 0, so a deeper state there isn't ruled out. No run was made at a positive charge, since the search stops where PBEsol shows no level of the defect's own for more holes, so such a state isn't ruled out.", "With so narrow a gap in r²SCAN the bands are far from parabolic, so the band mass is rough, and so is a shallow level's depth. Only the nearest neighbours are listed, so longer bonds may be left out.", "The remaining notes are on the crystal's structure and ground state.", "The ground state's bands, in r²SCAN+rVV10, touch or overlap only slightly, and that functional can close a real gap."]}, "run_times": {"this_property": ["Our DFT code, r²SCAN single point, 2 runs (4 atoms): 2 s (144 k-points) and 6 s (2,646 k-points) on 4 vCPUs (AMD EPYC).", "Our DFT code, r²SCAN single point with band energies, 3 runs (4 atoms): from 3 s (576 k-points, bands at 4 k-points) to 6 s (576 k-points, bands at 429 k-points) on 4 vCPUs (AMD EPYC), summing to 12 s.", "Our DFT code, r²SCAN single point with band energies (4 atoms, 576 k-points, bands at 1,475 k-points): 5 s on 16 vCPUs (AMD EPYC).", "Our DFT code, HSE06 single point with band energies, 2 runs (4 atoms, 300 k-points): 18 s (bands at 2 k-points) and 21 s (bands at 4 k-points) on 16 vCPUs (AMD EPYC).", "Our DFT code, r²SCAN DFPT permittivity and Born charges with their ground state, stopped by an error (4 atoms, 135 k-points): 3 s on 16 vCPUs (AMD EPYC).", "Our DFT code, HSE06 DFPT permittivity and Born charges with their ground state (4 atoms, 135 k-points): 2.9 min on 16 vCPUs (AMD EPYC).", "Our DFT code, r²SCAN DFPT Γ-point phonons with their ground state (4 atoms, 135 k-points): 45 s on 4 vCPUs (AMD EPYC).", "pydefect, finite-size charge corrections, 21 runs: 2 to 3 s each on 4 vCPUs (AMD EPYC), summing to 51 s.", "Our DFT code, HSE06 single point of the perfect supercell for the step to the valence-band top (48 atoms, 1 k-point): 11 s on 16 vCPUs (Intel Xeon).", "Our DFT code, HSE06 single point with band edges, on the relaxed atoms, for the step to the valence-band top (4 atoms, 240 k-points): 60 s on 16 vCPUs (Intel Xeon).", "Our DFT code, HSE06 single point with band edges for the step to the valence-band top (4 atoms, 240 k-points): 45 s on 16 vCPUs (Intel Xeon).", "Its runs, timed or not, include those on the perfect crystal, and the semilocal search for the defect's structures."]}}